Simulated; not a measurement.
{"material": "amorphous Al₂O₃ on AlGaAs₂", "family": "amorphous insulators on silicon, germanium and other cubic channels", "design": {"channel": "AlGaAs2", "host": "Al", "guest": null, "share": 0.3, "nitrogen": 0}, "what": "one periodic stack of amorphous Al₂O₃ and AlGaAs₂(001), with two interfaces", "formula": "Al86Ga24As40O105", "method": "A stack is periodic, with two abrupt interfaces on AlGaAs₂(001), and has no native oxide, interlayer, hydrogen or fixed charge. Both of the channel's faces end in Al and Ga. The insulator has just enough extra anions to take the electrons of the faces' cut bonds. The channel is an unstrained, ordered cell of eight atoms, and not a random alloy. The insulator was melted and quenched between the faces by the learned potential PET-MAD, with every mass set to 25 u, under restraints that keep the channel whole, its back bonds free of anions, the anions apart and the film unpolarised. Then r²SCAN relaxed it for up to about eight steps at one k-point, with the channel's inner planes held, and lined up the two sides by the potentials at their atoms. The insulator's edges are medians over 6 cells of the glass alone, which PET-MAD quenched and r²SCAN relaxed. They are from PBE0 with 1/ε∞ of exact exchange, in one snapshot of PET-MAD's zero-point and 300 K vibrations. The channel's edges are HSE06's at r²SCAN's lattice, with the valence edge raised as spin–orbit coupling raises r²SCAN's. The code is our DFT code, but for the channel's lattice and spin–orbit shift and the glass's ε∞, which are VASP's.", "check_against_measurements": {"summary": "This method failed its check, against internal photoemission from one group on 12 channels and photoemission from seven groups on silicon. Between channels, a change in the insulator's conduction edge over the channel's valence edge was 0.68 eV off (root mean square), where 0.5 was allowed and predicting no change gives 0.70. A change of insulator was 0.69 eV off for electrons, against 0.64, and 0.87 for holes, against 0.92. Without silica, both were about twice as far off as predicting no change. Against internal photoemission, the conduction edges of insulators other than silica lay 0.5 eV too low on silicon, on average, and 0.5 eV too high on germanium. Barriers for holes were 0.7 eV too high on average, and Al₂O₃'s and HfO₂'s on silicon 0.9 to 2.3 eV too high. Nine of the alloy channels weren't compared, SiGe among them. The channel's gap, which the barrier for electrons subtracts, is unchecked, as are the density, the permittivity and the bonds.", "properties": {}}, "caveats": ["The potential feels no long-range field, and it sets where the ions near the interface end up, and so the interface's dipole. Melting eight pairs again in r²SCAN moved their mean barriers by up to 0.7 eV, and the standard errors leave that out.", "A stack has a gap if r²SCAN gives it over 0.3 eV at its one k-point. The others are averaged in, and the mean is unsound if they are the majority.", "By our own rule, a cell is partly crystallised if its cations' strongest Bragg peak is over half a perfect crystal's. Glassy ones have 0.15 to 0.4 of it, and some lie between.", "The hybrid's gaps of these glasses can miss those of real films by about 2 eV either way. Silica's is 9.9 eV against a measured 8.9 (Afanas'ev and Stesmans, 2000)."], "this_stack": {"electron_barrier_ev": 1.976, "hole_barrier_ev": 3.538, "r2scan_gap_at_one_k_point_ev": 1.932}, "mean_of_all_stacks": {"electron_barrier_ev": 1.497, "hole_barrier_ev": 4.017, "percent_with_a_gap": 100.0}, "partly_crystallised": false, "strongest_bragg_peak_of_the_cations": 0.152, "mean_atom_of_the_channel_faces": {"bonds_to_insulator_anions": 1.938, "bonds_to_insulator_cations": 0.5, "bonds_along_the_face": 0.0, "share_with_under_four_bonds": 0.062}, "largest_force_left_ev_angstrom": 0.043, "quench_ps": 13.8, "structure_from_learned_potential": {"lattice_angstrom": [[11.347, 0.0, 0.0], [0.0, 11.347, 0.0], [0.0, 0.0, 31.453]], "sites_fractional": [["Al", 0.0368, 0.024, 0.4576], ["Ga", 0.2526, 0.2511, 0.447], ["Al", 0.0377, 0.5208, 0.4507], ["Ga", 0.247, 0.7298, 0.4456], ["Al", 0.5263, 0.0167, 0.4463], ["Ga", 0.7513, 0.2328, 0.4544], ["Al", 0.5283, 0.511, 0.4546], ["Ga", 0.7272, 0.7376, 0.4411], ["As", 0.1383, 0.3852, 0.4028], ["As", 0.3847, 0.1284, 0.4053], ["As", 0.1276, 0.8766, 0.409], ["As", 0.3925, 0.6229, 0.4054], ["As", 0.6383, 0.3744, 0.4088], ["As", 0.8888, 0.1219, 0.4104], ["As", 0.6249, 0.8804, 0.3988], ["As", 0.886, 0.6277, 0.4072], ["Al", 0.0053, 0.2545, 0.3622], ["Ga", 0.2529, 0.0017, 0.3619], ["Al", 0.0028, 0.7551, 0.3613], ["Ga", 0.2612, 0.5068, 0.3593], ["Al", 0.5083, 0.2562, 0.3615], ["Ga", 0.7599, 0.0069, 0.3604], ["Al", 0.4998, 0.7517, 0.3581], ["Ga", 0.7573, 0.501, 0.3622], ["As", 0.1246, 0.125, 0.3157], ["As", 0.3754, 0.375, 0.3157], ["As", 0.1246, 0.625, 0.3157], ["As", 0.3754, 0.875, 0.3157], ["As", 0.6246, 0.125, 0.3157], ["As", 0.8754, 0.375, 0.3157], ["As", 0.6246, 0.625, 0.3157], ["As", 0.8754, 0.875, 0.3157], ["Al", 0.0, 0.0, 0.2706], ["Ga", 0.25, 0.25, 0.2706], ["Al", 0.0, 0.5, 0.2706], ["Ga", 0.25, 0.75, 0.2706], ["Al", 0.5, 0.0, 0.2706], ["Ga", 0.75, 0.25, 0.2706], ["Al", 0.5, 0.5, 0.2706], ["Ga", 0.75, 0.75, 0.2706], ["As", 0.1246, 0.375, 0.2255], ["As", 0.3754, 0.125, 0.2255], ["As", 0.1246, 0.875, 0.2255], ["As", 0.3754, 0.625, 0.2255], ["As", 0.6246, 0.375, 0.2255], ["As", 0.8754, 0.125, 0.2255], ["As", 0.6246, 0.875, 0.2255], ["As", 0.8754, 0.625, 0.2255], ["Al", 0.0, 0.25, 0.1804], ["Ga", 0.25, 0.0, 0.1804], ["Al", 0.0, 0.75, 0.1804], ["Ga", 0.25, 0.5, 0.1804], ["Al", 0.5, 0.25, 0.1804], ["Ga", 0.75, 0.0, 0.1804], ["Al", 0.5, 0.75, 0.1804], ["Ga", 0.75, 0.5, 0.1804], ["As", 0.1246, 0.125, 0.1353], ["As", 0.3754, 0.375, 0.1353], ["As", 0.1246, 0.625, 0.1353], ["As", 0.3754, 0.875, 0.1353], ["As", 0.6246, 0.125, 0.1353], ["As", 0.8754, 0.375, 0.1353], ["As", 0.6246, 0.625, 0.1353], ["As", 0.8754, 0.875, 0.1353], ["Al", 0.0044, 0.0001, 0.0903], ["Ga", 0.2461, 0.2522, 0.0888], ["Al", 0.9991, 0.4991, 0.089], ["Ga", 0.255, 0.7505, 0.0875], ["Al", 0.4978, 0.999, 0.0892], ["Ga", 0.7532, 0.2513, 0.0892], ["Al", 0.4963, 0.5057, 0.0883], ["Ga", 0.7507, 0.7484, 0.0919], ["As", 0.126, 0.3839, 0.0422], ["As", 0.3673, 0.1204, 0.0447], ["As", 0.1226, 0.8724, 0.0432], ["As", 0.3917, 0.6453, 0.0388], ["As", 0.6173, 0.3687, 0.0434], ["As", 0.8925, 0.1372, 0.0457], ["As", 0.6304, 0.8706, 0.0466], ["As", 0.8691, 0.6244, 0.0432], ["Al", 0.0149, 0.2536, 0.9922], ["Ga", 0.2184, 0.0233, 0.9987], ["Al", 0.993, 0.751, 0.9971], ["Ga", 0.2833, 0.489, 0.0032], ["Al", 0.482, 0.2466, 0.9977], ["Ga", 0.789, 0.977, 0.0128], ["Al", 0.5427, 0.7695, 0.9839], ["Ga", 0.698, 0.5389, 0.0074], ["Al", 0.691, 0.6548, 0.5233], ["O", 0.8567, 0.0937, 0.5732], ["Al", 0.2564, 0.4853, 0.5931], ["Al", 0.6086, 0.7884, 0.7838], ["O", 0.2659, 0.5144, 0.9434], ["Al", 0.7118, 0.1568, 0.8634], ["O", 0.6058, 0.6261, 0.7919], ["Al", 0.3426, 0.7411, 0.8646], ["O", 0.8748, 0.7877, 0.6848], ["O", 0.13, 0.1583, 0.9775], ["O", 0.7343, 0.2382, 0.6934], ["Al", 0.0971, 0.0786, 0.6576], ["Al", 0.1926, 0.6462, 0.5271], ["Al", 0.8595, 0.2486, 0.5661], ["O", 0.8658, 0.1203, 0.8841], ["O", 0.2923, 0.3188, 0.7164], ["O", 0.1033, 0.036, 0.6019], ["Al", 0.5118, 0.5195, 0.7637], ["O", 0.8852, 0.9503, 0.8293], ["O", 0.2611, 0.7952, 0.7228], ["O", 0.7383, 0.2957, 0.8907], ["O", 0.5888, 0.7459, 0.5505], ["Al", 0.1585, 0.5429, 0.6864], ["O", 0.7721, 0.4871, 0.6917], ["Al", 0.863, 0.9204, 0.9327], ["O", 0.2244, 0.5587, 0.7388], ["Al", 0.4494, 0.1817, 0.8141], ["O", 0.4457, 0.7872, 0.6569], ["O", 0.4321, 0.8839, 0.5737], ["O", 0.5153, 0.2367, 0.5421], ["O", 0.02, 0.5398, 0.7909], ["Al", 0.2639, 0.9925, 0.5935], ["Al", 0.0378, 0.3875, 0.5344], ["Al", 0.4197, 0.0027, 0.7516], ["O", 0.1555, 0.4814, 0.5486], ["Al", 0.9138, 0.9392, 0.6979], ["O", 0.1044, 0.5343, 0.8778], ["Al", 0.6028, 0.0254, 0.9424], ["O", 0.5538, 0.6153, 0.6193], ["O", 0.6506, 0.682, 0.6926], ["O", 0.8384, 0.6905, 0.8277], ["O", 0.214, 0.7511, 0.899], ["Al", 0.2886, 0.9903, 0.8286], ["O", 0.0492, 0.234, 0.5445], ["O", 0.5048, 0.854, 0.7482], ["Al", 0.9583, 0.4879, 0.7372], ["Al", 0.2375, 0.4094, 0.7596], ["Al", 0.887, 0.0668, 0.7907], ["O", 0.4836, 0.9225, 0.4893], ["Al", 0.6729, 0.5518, 0.6555], ["O", 0.8937, 0.8643, 0.9849], ["O", 0.0342, 0.0125, 0.5136], ["O", 0.5811, 0.4011, 0.7345], ["Al", 0.1591, 0.1397, 0.5191], ["O", 0.4883, 0.24, 0.6743], ["Al", 0.7324, 0.3706, 0.7225], ["O", 0.9075, 0.4027, 0.5664], ["O", 0.0082, 0.6964, 0.6147], ["O", 0.2961, 0.1516, 0.8297], ["O", 0.1437, 0.1341, 0.462], ["O", 0.6648, 0.5131, 0.5528], ["O", 0.2271, 0.1649, 0.6612], ["O", 0.2309, 0.8623, 0.6224], ["O", 0.7308, 0.8078, 0.4946], ["O", 0.7646, 0.2403, 0.5167], ["O", 0.1531, 0.961, 0.8539], ["O", 0.8635, 0.6195, 0.7489], ["O", 0.4508, 0.6788, 0.8952], ["Al", 0.307, 0.6783, 0.758], ["O", 0.6286, 0.014, 0.5475], ["Al", 0.8609, 0.1896, 0.6637], ["Al", 0.8978, 0.271, 0.8984], ["Al", 0.9183, 0.6558, 0.6561], ["O", 0.6044, 0.6274, 0.9667], ["O", 0.3904, 0.0707, 0.6129], ["Al", 0.515, 0.7496, 0.7046], ["Al", 0.5522, 0.5826, 0.9129], ["O", 0.4987, 0.4325, 0.9054], ["O", 0.8457, 0.6443, 0.5421], ["O", 0.4513, 0.1728, 0.7578], ["O", 0.0928, 0.7526, 0.5489], ["Al", 0.1469, 0.208, 0.8304], ["O", 0.5327, 0.8897, 0.9515], ["Al", 0.3808, 0.1285, 0.6654], ["Al", 0.4059, 0.3332, 0.5273], ["O", 0.7119, 0.426, 0.8181], ["O", 0.6257, 0.1188, 0.4682], ["O", 0.6352, 0.1109, 0.6201], ["Al", 0.1607, 0.7264, 0.6057], ["Al", 0.1625, 0.3029, 0.681], ["Al", 0.151, 0.8916, 0.7447], ["O", 0.5602, 0.2499, 0.8442], ["Al", 0.7931, 0.8342, 0.8472], ["O", 0.1629, 0.3535, 0.8086], ["O", 0.3954, 0.3696, 0.9839], ["O", 0.4415, 0.4365, 0.4891], ["O", 0.8007, 0.2651, 0.6192], ["Al", 0.9436, 0.7466, 0.5659], ["O", 0.0052, 0.5696, 0.6888], ["Al", 0.5335, 0.7696, 0.6052], ["Al", 0.8111, 0.5187, 0.575], ["O", 0.2633, 0.0134, 0.537], ["Al", 0.449, 0.3033, 0.727], ["O", 0.3237, 0.7013, 0.8114], ["O", 0.9822, 0.4237, 0.4856], ["Al", 0.9573, 0.686, 0.7877], ["Al", 0.5319, 0.0091, 0.5973], ["Al", 0.7768, 0.7218, 0.7227], ["Al", 0.6227, 0.3838, 0.8694], ["Al", 0.6385, 0.2532, 0.6456], ["Al", 0.1545, 0.6127, 0.9206], ["Al", 0.7627, 0.9971, 0.6077], ["O", 0.3802, 0.896, 0.8625], ["O", 0.0162, 0.2098, 0.6694], ["O", 0.0262, 0.1228, 0.8096], ["O", 0.7397, 0.8226, 0.76], ["O", 0.3868, 0.0058, 0.6975], ["O", 0.0067, 0.9426, 0.9117], ["Al", 0.7218, 0.5808, 0.8283], ["Al", 0.6123, 0.8773, 0.5209], ["Al", 0.6311, 0.1577, 0.5236], ["O", 0.3961, 0.4191, 0.7762], ["Al", 0.9995, 0.0385, 0.8632], ["O", 0.4746, 0.0222, 0.8099], ["Al", 0.9795, 0.0047, 0.5655], ["O", 0.2767, 0.2567, 0.508], ["Al", 0.1572, 0.8965, 0.9053], ["O", 0.6146, 0.0425, 0.8845], ["O", 0.7544, 0.0172, 0.9566], ["O", 0.6696, 0.5472, 0.8796], ["Al", 0.3608, 0.3904, 0.9286], ["O", 0.2359, 0.0015, 0.9379], ["O", 0.8858, 0.8839, 0.5792], ["O", 0.9461, 0.3073, 0.9484], ["O", 0.0926, 0.1728, 0.8833], ["O", 0.8017, 0.596, 0.6239], ["O", 0.5459, 0.1534, 0.9629], ["O", 0.6142, 0.4079, 0.6313], ["O", 0.2944, 0.7625, 0.5025], ["O", 0.2671, 0.9698, 0.7731], ["O", 0.0676, 0.6716, 0.9606], ["Al", 0.3597, 0.8913, 0.5228], ["O", 0.2125, 0.6661, 0.6568], ["Al", 0.8296, 0.327, 0.809], ["O", 0.6373, 0.6139, 0.4711], ["O", 0.1968, 0.4319, 0.6438], ["O", 0.3974, 0.4272, 0.5761], ["Al", 0.0613, 0.4546, 0.8355], ["O", 0.2965, 0.2628, 0.9133], ["O", 0.8591, 0.0286, 0.6542], ["Al", 0.1952, 0.1573, 0.9253], ["O", 0.6349, 0.8919, 0.6161], ["O", 0.9411, 0.3532, 0.8486], ["Al", 0.5283, 0.9422, 0.8549], ["O", 0.0466, 0.8012, 0.7694], ["O", 0.7883, 0.8269, 0.9009], ["O", 0.1444, 0.6176, 0.4728], ["O", 0.8616, 0.3673, 0.7559], ["O", 0.7799, 0.1769, 0.8097], ["Al", 0.5437, 0.4827, 0.5892], ["O", 0.2702, 0.6389, 0.5787], ["O", 0.8787, 0.0306, 0.7387], ["O", 0.4436, 0.633, 0.7325], ["O", 0.0928, 0.3963, 0.7211], ["O", 0.0777, 0.9601, 0.6962], ["Al", 0.2949, 0.7972, 0.6683], ["O", 0.6327, 0.8421, 0.835]]}, "structure_after_r2scan": {"lattice_angstrom": [[11.347, 0.0, 0.0], [0.0, 11.347, 0.0], [0.0, 0.0, 31.453]], "sites_fractional": [["Al", 0.0275, 0.0189, 0.4581], ["Ga", 0.243, 0.2457, 0.4489], ["Al", 0.0281, 0.5145, 0.4511], ["Ga", 0.2378, 0.7241, 0.447], ["Al", 0.5169, 0.0123, 0.4474], ["Ga", 0.7416, 0.2281, 0.4562], ["Al", 0.5187, 0.5043, 0.4551], ["Ga", 0.7183, 0.7325, 0.4427], ["As", 0.1328, 0.3806, 0.4037], ["As", 0.3775, 0.1267, 0.4063], ["As", 0.1228, 0.8731, 0.4096], ["As", 0.3852, 0.6196, 0.4065], ["As", 0.6334, 0.3701, 0.4096], ["As", 0.8806, 0.1191, 0.4114], ["As", 0.6197, 0.8772, 0.4001], ["As", 0.8791, 0.6262, 0.4085], ["Al", 0.0006, 0.2503, 0.3627], ["Ga", 0.2491, 0.9984, 0.3621], ["Al", 0.9987, 0.7514, 0.3616], ["Ga", 0.2565, 0.5024, 0.3598], ["Al", 0.5045, 0.2528, 0.3619], ["Ga", 0.7555, 0.003, 0.3608], ["Al", 0.4954, 0.7478, 0.3589], ["Ga", 0.7535, 0.4982, 0.3627], ["As", 0.1246, 0.125, 0.3157], ["As", 0.3754, 0.375, 0.3157], ["As", 0.1246, 0.625, 0.3157], ["As", 0.3754, 0.875, 0.3157], ["As", 0.6246, 0.125, 0.3157], ["As", 0.8754, 0.375, 0.3157], ["As", 0.6246, 0.625, 0.3157], ["As", 0.8754, 0.875, 0.3157], ["Al", 0.0, 0.0, 0.2706], ["Ga", 0.25, 0.25, 0.2706], ["Al", 0.0, 0.5, 0.2706], ["Ga", 0.25, 0.75, 0.2706], ["Al", 0.5, 0.0, 0.2706], ["Ga", 0.75, 0.25, 0.2706], ["Al", 0.5, 0.5, 0.2706], ["Ga", 0.75, 0.75, 0.2706], ["As", 0.1246, 0.375, 0.2255], ["As", 0.3754, 0.125, 0.2255], ["As", 0.1246, 0.875, 0.2255], ["As", 0.3754, 0.625, 0.2255], ["As", 0.6246, 0.375, 0.2255], ["As", 0.8754, 0.125, 0.2255], ["As", 0.6246, 0.875, 0.2255], ["As", 0.8754, 0.625, 0.2255], ["Al", 0.0, 0.25, 0.1804], ["Ga", 0.25, 0.0, 0.1804], ["Al", 0.0, 0.75, 0.1804], ["Ga", 0.25, 0.5, 0.1804], ["Al", 0.5, 0.25, 0.1804], ["Ga", 0.75, 0.0, 0.1804], ["Al", 0.5, 0.75, 0.1804], ["Ga", 0.75, 0.5, 0.1804], ["As", 0.1246, 0.125, 0.1353], ["As", 0.3754, 0.375, 0.1353], ["As", 0.1246, 0.625, 0.1353], ["As", 0.3754, 0.875, 0.1353], ["As", 0.6246, 0.125, 0.1353], ["As", 0.8754, 0.375, 0.1353], ["As", 0.6246, 0.625, 0.1353], ["As", 0.8754, 0.875, 0.1353], ["Al", 0.0028, 0.0009, 0.0901], ["Ga", 0.2444, 0.2522, 0.089], ["Al", 0.9976, 0.4993, 0.089], ["Ga", 0.2536, 0.7509, 0.088], ["Al", 0.4962, 0.9999, 0.0891], ["Ga", 0.7517, 0.2519, 0.0898], ["Al", 0.496, 0.5062, 0.0881], ["Ga", 0.7491, 0.7491, 0.0921], ["As", 0.122, 0.3815, 0.0422], ["As", 0.3629, 0.1189, 0.0447], ["As", 0.1195, 0.8703, 0.0435], ["As", 0.3883, 0.6452, 0.0387], ["As", 0.615, 0.3675, 0.0434], ["As", 0.8881, 0.1368, 0.0458], ["As", 0.6252, 0.8686, 0.0469], ["As", 0.8642, 0.6226, 0.0439], ["Al", 0.0089, 0.2511, 0.9925], ["Ga", 0.2128, 0.0218, 0.9988], ["Al", 0.9858, 0.7496, 0.9984], ["Ga", 0.2778, 0.4883, 0.004], ["Al", 0.4768, 0.2472, 0.9983], ["Ga", 0.7827, 0.9766, 0.0138], ["Al", 0.5346, 0.7667, 0.9846], ["Ga", 0.6944, 0.5375, 0.007], ["Al", 0.6763, 0.6482, 0.5245], ["O", 0.8424, 0.0863, 0.5742], ["Al", 0.2402, 0.4783, 0.5941], ["Al", 0.5921, 0.783, 0.7855], ["O", 0.2557, 0.5116, 0.9444], ["Al", 0.699, 0.1534, 0.8647], ["O", 0.5898, 0.6205, 0.7934], ["Al", 0.3301, 0.7361, 0.8659], ["O", 0.8583, 0.7809, 0.6862], ["O", 0.125, 0.1568, 0.9784], ["O", 0.7182, 0.2329, 0.694], ["Al", 0.0806, 0.0717, 0.6585], ["Al", 0.1786, 0.6399, 0.5282], ["Al", 0.8479, 0.2414, 0.5672], ["O", 0.8541, 0.1177, 0.8853], ["O", 0.277, 0.3123, 0.7176], ["O", 0.0877, 0.0297, 0.6027], ["Al", 0.4957, 0.5135, 0.765], ["O", 0.8704, 0.9459, 0.831], ["O", 0.2449, 0.7879, 0.724], ["O", 0.7252, 0.292, 0.892], ["O", 0.5734, 0.7395, 0.5514], ["Al", 0.1418, 0.5349, 0.6875], ["O", 0.7539, 0.4828, 0.6932], ["Al", 0.8523, 0.9153, 0.9341], ["O", 0.2087, 0.5522, 0.7397], ["Al", 0.4356, 0.1774, 0.8153], ["O", 0.4285, 0.7794, 0.6581], ["O", 0.4168, 0.8782, 0.575], ["O", 0.503, 0.2313, 0.5434], ["O", 0.0043, 0.5343, 0.7924], ["Al", 0.2486, 0.9849, 0.5948], ["Al", 0.0225, 0.3814, 0.5348], ["Al", 0.4053, 0.9976, 0.7529], ["O", 0.1399, 0.4747, 0.5495], ["Al", 0.8973, 0.9327, 0.699], ["O", 0.0924, 0.5282, 0.8791], ["Al", 0.5941, 0.023, 0.9435], ["O", 0.5374, 0.6092, 0.6203], ["O", 0.6335, 0.677, 0.6938], ["O", 0.8239, 0.6861, 0.8291], ["O", 0.2008, 0.7465, 0.8996], ["Al", 0.2752, 0.9853, 0.8294], ["O", 0.0344, 0.228, 0.5453], ["O", 0.4884, 0.848, 0.7499], ["Al", 0.9427, 0.4821, 0.7386], ["Al", 0.2216, 0.4033, 0.7605], ["Al", 0.8726, 0.061, 0.7918], ["O", 0.4711, 0.9175, 0.4901], ["Al", 0.6557, 0.5466, 0.6567], ["O", 0.8861, 0.8627, 0.9866], ["O", 0.0205, 0.0064, 0.5141], ["O", 0.5648, 0.3946, 0.736], ["Al", 0.1457, 0.1335, 0.5205], ["O", 0.4725, 0.2341, 0.6753], ["Al", 0.7162, 0.3646, 0.7233], ["O", 0.8927, 0.3967, 0.5668], ["O", 0.9912, 0.6894, 0.6161], ["O", 0.282, 0.1466, 0.8307], ["O", 0.1346, 0.1278, 0.4633], ["O", 0.6485, 0.5063, 0.5539], ["O", 0.2108, 0.1574, 0.6629], ["O", 0.2141, 0.8548, 0.6235], ["O", 0.7184, 0.8018, 0.4964], ["O", 0.7527, 0.2343, 0.5183], ["O", 0.1395, 0.9565, 0.8546], ["O", 0.8473, 0.614, 0.7505], ["O", 0.4391, 0.6754, 0.8967], ["Al", 0.2908, 0.6714, 0.7593], ["O", 0.6146, 0.0075, 0.5489], ["Al", 0.8446, 0.183, 0.6645], ["Al", 0.8845, 0.268, 0.8996], ["Al", 0.9013, 0.6485, 0.6574], ["O", 0.5972, 0.625, 0.9674], ["O", 0.3744, 0.0645, 0.6141], ["Al", 0.498, 0.7446, 0.706], ["Al", 0.5419, 0.5796, 0.9138], ["O", 0.4879, 0.4295, 0.9063], ["O", 0.8298, 0.6363, 0.5434], ["O", 0.4372, 0.1677, 0.7592], ["O", 0.0763, 0.7438, 0.5499], ["Al", 0.1331, 0.2025, 0.831], ["O", 0.5233, 0.8878, 0.9529], ["Al", 0.3651, 0.1225, 0.6667], ["Al", 0.3937, 0.3276, 0.5282], ["O", 0.6987, 0.421, 0.8191], ["O", 0.6158, 0.1143, 0.4696], ["O", 0.6198, 0.1045, 0.6212], ["Al", 0.1435, 0.7184, 0.6069], ["Al", 0.1464, 0.2956, 0.6823], ["Al", 0.136, 0.8852, 0.7459], ["O", 0.5468, 0.2458, 0.8454], ["Al", 0.7784, 0.8296, 0.849], ["O", 0.1478, 0.3482, 0.8096], ["O", 0.3883, 0.3689, 0.9847], ["O", 0.4312, 0.4292, 0.4894], ["O", 0.7867, 0.2585, 0.6197], ["Al", 0.9274, 0.7387, 0.5671], ["O", 0.9887, 0.5627, 0.6902], ["Al", 0.5171, 0.7634, 0.6062], ["Al", 0.7945, 0.5107, 0.5762], ["O", 0.249, 0.0073, 0.5383], ["Al", 0.4335, 0.2973, 0.7281], ["O", 0.3097, 0.6949, 0.8128], ["O", 0.9704, 0.4169, 0.4855], ["Al", 0.9419, 0.6805, 0.7889], ["Al", 0.5161, 0.0031, 0.5986], ["Al", 0.7597, 0.7153, 0.7241], ["Al", 0.6098, 0.3798, 0.8701], ["Al", 0.6217, 0.2468, 0.6465], ["Al", 0.1429, 0.6083, 0.9215], ["Al", 0.7472, 0.9899, 0.6083], ["O", 0.3664, 0.8911, 0.8638], ["O", 0.9998, 0.2026, 0.6705], ["O", 0.0115, 0.1176, 0.8107], ["O", 0.7225, 0.8163, 0.7613], ["O", 0.3729, 0.0008, 0.6989], ["O", 0.9952, 0.9387, 0.9128], ["Al", 0.7083, 0.5757, 0.8289], ["Al", 0.5991, 0.871, 0.5221], ["Al", 0.619, 0.1516, 0.5253], ["O", 0.3796, 0.4145, 0.7776], ["Al", 0.9862, 0.0348, 0.8644], ["O", 0.4602, 0.0178, 0.8115], ["Al", 0.9644, 0.997, 0.566], ["O", 0.2637, 0.2515, 0.51], ["Al", 0.1453, 0.8925, 0.9058], ["O", 0.6033, 0.0382, 0.8856], ["O", 0.7456, 0.0144, 0.9577], ["O", 0.6578, 0.5434, 0.8802], ["Al", 0.3506, 0.3876, 0.9295], ["O", 0.225, 0.9978, 0.938], ["O", 0.8703, 0.8766, 0.5801], ["O", 0.9373, 0.304, 0.949], ["O", 0.0815, 0.1686, 0.8841], ["O", 0.7851, 0.5886, 0.6251], ["O", 0.539, 0.1521, 0.9638], ["O", 0.5982, 0.4015, 0.6324], ["O", 0.2818, 0.7566, 0.5041], ["O", 0.2522, 0.9642, 0.7742], ["O", 0.058, 0.6682, 0.9619], ["Al", 0.3467, 0.8863, 0.5239], ["O", 0.1949, 0.6583, 0.658], ["Al", 0.8158, 0.3217, 0.8098], ["O", 0.628, 0.6072, 0.4717], ["O", 0.1808, 0.4244, 0.6448], ["O", 0.3819, 0.4217, 0.5767], ["Al", 0.0472, 0.4496, 0.8368], ["O", 0.2881, 0.2588, 0.9146], ["O", 0.8422, 0.0215, 0.6552], ["Al", 0.186, 0.1534, 0.9254], ["O", 0.619, 0.8852, 0.6173], ["O", 0.9269, 0.3487, 0.8496], ["Al", 0.5146, 0.9384, 0.8565], ["O", 0.0318, 0.7951, 0.7709], ["O", 0.7768, 0.8217, 0.9026], ["O", 0.1346, 0.6114, 0.4734], ["O", 0.846, 0.3615, 0.7566], ["O", 0.7662, 0.1719, 0.811], ["Al", 0.5277, 0.4764, 0.5903], ["O", 0.254, 0.6319, 0.5801], ["O", 0.8633, 0.0244, 0.7399], ["O", 0.4276, 0.6269, 0.7339], ["O", 0.077, 0.3892, 0.7224], ["O", 0.0614, 0.9534, 0.6973], ["Al", 0.2775, 0.7884, 0.6693], ["O", 0.618, 0.8368, 0.8368]]}, "definitions": "The barrier for holes is the channel's valence edge less the insulator's, and that for electrons is the insulator's conduction edge less the channel's. By our own rule, the glass's valence edge passes over one filled level for every 20 anions, which in oxides usually puts it 0.2 to 0.7 eV under the highest, and with nitrogen can put it further. Its conduction edge passes over up to as many empty levels that are spread over fewer than ten atoms.", "run_times": ["r²SCAN and HSE06 on the channel's crystal in our DFT code (8 atoms): 41 s on 16 vCPUs (AMD EPYC).", "melt, quench and vibrations of the glass with PET-MAD, 6 runs (125 atoms): 1,840 to 2,189 s each on 4 vCPUs (Intel Xeon).", "r²SCAN relaxation of the glass in our DFT code, 6 runs (125 atoms): 111 to 282 s each on 16 vCPUs (AMD EPYC, Intel Xeon).", "levels of the glass in our DFT code, once with HSE06 and twice with dielectric-dependent PBE0, 6 runs (125 atoms): 141 to 354 s each on 16 vCPUs (AMD EPYC, Intel Xeon).", "melt and quench of the insulator on the channel with PET-MAD, 10 runs (255 atoms): 1,080 to 1,514 s each on 16 vCPUs (AMD EPYC).", "r²SCAN relaxation of the stack in our DFT code, 10 runs (255 atoms): 149 to 390 s each on 16 vCPUs (AMD EPYC, Intel Xeon)."]}